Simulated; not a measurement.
{"formula": "Ca2NiTeO6", "space_group": "P2_1/c", "property": "lattice thermal conductivity", "of": {"temperature_K": 300}, "method": {"name": "the phonons' Boltzmann equation with three-phonon, four-phonon and isotope scattering but none by spins, and wave-like tunnelling between branches, on forces from r²SCAN+U", "program": "The DFT code, phono3py 4.13 and FourPhonon 1.3, with our own scripts for the force constants", "known_error": "In our test of r²SCAN near 300 K on 44 crystals that are bonded in three dimensions, it lay typically 13% above single crystals' measured values and 50% above polycrystals', and one in ten was off by a factor of 2. None of those was a metal or a magnet, or held hydrogen."}, "notes": ["The crystal is taken as perfectly ordered, and any mixing of its elements on one kind of site, as in a solid solution, would usually lower the conductivity, and greatly if their masses differ widely.", "The conductivity is a mean over directions, for the perfect lattice as it is at 0 K, whether or not that survives to this temperature.", "The force constants were fitted to the forces in 36 randomly displaced supercells, with Born charges found by perturbation theory with PBEsol+U, on the crystal as relaxed in that, with a U of 6.2 eV on Ni.", "The strongest bonds set the cubic forces' share, which says little of a loosely held atom.", "The carriers' medians are weighted by the heat that each mode carries, and that of the free path needn't be the product of the other two. These medians follow whichever modes still carry the heat, so more scattering can raise them.", "Branches are counted from the lowest at each wavevector.", "The phonons' mesh has 315 wavevectors, and a listed mode's share of the heat is that of all its equivalent wavevectors together. The modes nearest Γ also stand for the longer waves that the mesh misses, so their shares, and those of the lowest frequencies, depend on the mesh.", "Tunnelling between branches is in the conductivity, and is left out of the shares of the heat and of the medians.", "An element's sites are numbered in the order in which the structure lists them.", "The heat capacity and the diffusivity too are the vibrations' alone.", "Wavevectors q are in the reciprocal axes of the conventional cell.", "The values leave out spin–orbit coupling.", "The remaining notes are on the crystal's structure and ground state.", "In our tests on oxides of divalent Mn or Ni, the gap in r²SCAN with a U was mostly too narrow, by up to 1.8 eV.", "r²SCAN+U can choose the wrong magnetic order, or give one to a crystal that really has none."], "structure": {"cell": {"a": 5.419, "b": 5.567, "c": 9.386, "beta": 124.83}, "sites": [["Ca", "4e", 0.2349, 0.0532, 0.7483], ["Ni", "2a", 0, 0, 0], ["Te", "2d", 0.5, 0, 0.5], ["O", "4e", 0.1667, 0.1936, 0.4546], ["O", "4e", 0.2595, 0.7154, 0.4491], ["O", "4e", 0.353, 0.0306, 0.2595]], "relaxed_in": "r²SCAN+U (U = 2.4 eV on Ni)", "starting_structure": "a calculated one from the Alexandria database"}, "values": {"conductivity_W_per_m_K": 5.7, "conductivity_by_axis_W_per_m_K": {"a": 5.6, "b": 5.3, "c": 5.7}, "principal_conductivities_W_per_m_K": [5.3, 5.5, 6.3], "isotopically_pure_conductivity_W_per_m_K": 5.7, "conductivity_in_100_nm_grains_W_per_m_K": 4.1, "conductivity_by_axis_within_one_100_nm_grain_W_per_m_K": {"a": 4.1, "b": 3.9, "c": 4.2}, "frequency_below_which_heat_is_carried_in_100_nm_grains_cm-1": {"50%": 91, "90%": 210}, "percent_of_heat_by_the_lowest_three_branches_in_100_nm_grains": 64, "lattice_thermal_diffusivity_mm2_per_s": 2.1, "isochoric_heat_capacity_MJ_per_m3_K": 2.76, "heat_carriers": {"median_free_path_nm": 31, "median_speed_km_per_s": 3.5, "median_lifetime_ps": 7.4, "percent_of_heat_capacity_that_carries_half_the_heat": 0.75}, "frequency_below_which_heat_is_carried_cm-1": {"50%": 80, "90%": 188}, "percent_of_heat_by_frequency_cm-1": {"0 to 50": 20, "50 to 75": 26, "75 to 100": 21, "100 to 125": 14, "125 to 150": 5, "150 to 175": 3, "175 to 200": 3, "200 to 225": 3, "225 to 250": 1, "over 250": 5}, "percent_of_heat_by_branch": {"1": 20, "2": 25, "3": 28, "4": 6, "5": 3, "6": 1, "7 to 60": 16}, "modes_that_carry_the_most_heat": [{"branch": 3, "at": "q = (1/9, 0, 0)", "equivalent_wavevectors": 2, "frequency_cm-1": 58, "speed_km_per_s": 6.8, "lifetime_ps": 24, "percent_of_heat": 4.1}, {"branch": 3, "at": "q = (1/9, 0, −1/5)", "equivalent_wavevectors": 2, "frequency_cm-1": 52, "speed_km_per_s": 6.5, "lifetime_ps": 22, "percent_of_heat": 3.4}, {"branch": 3, "at": "q = (0, 1/7, 1/5)", "equivalent_wavevectors": 4, "frequency_cm-1": 86, "speed_km_per_s": 6.7, "lifetime_ps": 11, "percent_of_heat": 3.2}, {"branch": 3, "at": "q = (0, 1/7, 0)", "equivalent_wavevectors": 2, "frequency_cm-1": 58, "speed_km_per_s": 6.5, "lifetime_ps": 16, "percent_of_heat": 3.0}, {"branch": 3, "at": "q = (1/9, 1/7, 0)", "equivalent_wavevectors": 4, "frequency_cm-1": 81, "speed_km_per_s": 6.4, "lifetime_ps": 9.5, "percent_of_heat": 2.6}, {"branch": 2, "at": "q = (0, 1/7, 0)", "equivalent_wavevectors": 2, "frequency_cm-1": 37, "speed_km_per_s": 4.2, "lifetime_ps": 31, "percent_of_heat": 2.4}, {"branch": 3, "at": "q = (1/9, 1/7, −1/5)", "equivalent_wavevectors": 4, "frequency_cm-1": 78, "speed_km_per_s": 6.3, "lifetime_ps": 7.4, "percent_of_heat": 2.0}, {"branch": 1, "at": "q = (1/9, 1/7, 0)", "equivalent_wavevectors": 4, "frequency_cm-1": 44, "speed_km_per_s": 3.5, "lifetime_ps": 23, "percent_of_heat": 2.0}], "heat_capacity_weighted_anharmonic_linewidth_percent_of_frequency": 1.9, "cubic_forces_at_classical_thermal_displacements_percent_of_harmonic": 14, "four_phonon_percent_of_heat_carrying_phonons_scattering": 8, "tunnelling_percent_of_conductivity": 8}, "ground_state": {"method": "r²SCAN+U", "program": "dft", "energy_above_hull_meV_per_atom": 0, "magnetic_order": "antiferromagnetic"}, "notes_on_the_results": {"notes": ["The direction of the lowest principal value lies along b.", "The forces are those of the antiferromagnetic state that was calculated, at 0 K. Its spins then have less symmetry than the crystal, so the fit averages the force constants over their domains, and misses the harmonic forces by 0.2%. Heat that the spins carry is left out, and so is their scattering of phonons. That scattering would lower the lattice's part, above all where the spins are disordered. In our test at 300 K, MnF₂, MnO and MnTe, and NiO and Fe₂O₃ with a U, came out at 0.7 to 1.4 times their measured conductivities, but Cr₂O₃ at 3.4 times.", "The conductivity would be 9% higher without four-phonon scattering, and unchanged in the relaxation-time approximation.", "Our own correction for the longest sound waves, which phono3py's mesh samples poorly, gives 15% of the conductivity.", "The grains' walls are taken to scatter every phonon. The conductivity in grains includes 0.47 W/(m K) of tunnelling, which was calculated again with the walls' scattering added to the modes' widths. The values by axis within one grain include tunnelling.", "Tunnelling isn't calculated again for the mean values without four-phonon scattering and with one isotope of each element, but is held at 0.47 W/(m K).", "By the fitted force constants, the lowest optical mode at Γ is 107 cm⁻¹, moving the atoms mostly along a, with 45% of its kinetic energy on Te, 27% on O (14% on O1 and 10% on O2) and 25% on Ca; and the lowest mode of the waves that double the cell, at q = (0, 0, 1/2), is 77 cm⁻¹, moving the atoms mostly along a, with 39% of its kinetic energy on Te, 27% on O (10% on O1), 22% on Ca and 13% on Ni. A mode can be low because its atoms are heavy, so these shares needn't show which atom is held most loosely.", "A separate calculation of its harmonic spectrum, by frozen waves, found no imaginary mode at its own wavevectors."]}, "run_times": {"this_property": ["Drawing of randomly displaced supercells: 3 s on 4 vCPUs (Intel Xeon).", "r²SCAN+U single point, 40 runs (spin-polarised): from 40 s (120 atoms, 4 k-points) to 2.5 min (200 atoms, 4 k-points) on 16 vCPUs (AMD EPYC), summing to 46 min.", "PBEsol+U single point, 2 runs (40 atoms, spin-polarised): 18 s (24 k-points) and 51 s (96 k-points) on 16 vCPUs (AMD EPYC).", "PBEsol+U relaxation (40 atoms, 24 k-points, spin-polarised, 5 steps): 22 s on 16 vCPUs (AMD EPYC).", "PBEsol+U single point with band energies, 2 runs (40 atoms, 96 k-points, spin-polarised): 56 s (bands at 7 k-points) and 92 s (bands at 68 k-points) on 16 vCPUs (AMD EPYC).", "PBEsol+U DFPT permittivity and Born charges with their ground state (40 atoms, 32 k-points, further k-points of its own for the field's response, spin-polarised): 3.5 min on 16 vCPUs (AMD EPYC).", "phono3py and FourPhonon, phonon Boltzmann transport with three-phonon scattering and randomly sampled four-phonon processes, after a fit of force constants to given forces (20 atoms, 315 three-phonon q-points): 4.8 min on 16 vCPUs (AMD EPYC).", "Together these used 16 vCPU-hours."]}}